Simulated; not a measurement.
{"formula": "Hf3C2O", "space_group": "C2/m", "property": "Bader charges", "method": {"name": "r²SCAN, with Bader's analysis of the density", "program": "our DFT code", "known_error": "In our tests on over 100 crystals, our DFT code's and VASP's mean charges of an element differed by 0.01 e in the median, and by about 0.3 e at most, in perchlorates, where our DFT code's match a calculation with all the electrons."}, "notes": ["A Bader charge is not an oxidation state: in a salt it's usually smaller, and in an alloy it also counts how the atoms share the space.", "Our own script averages the atoms' charges, and gives any maximum of the density on a bond between two like atoms of a non-metal or metalloid to those atoms.", "Electrons between the atoms, as in an electride, count as an atom's unless the density has a maximum there.", "The values leave out spin–orbit coupling."], "structure": {"cell": {"a": 10.889, "b": 3.255, "c": 9.24, "beta": 115.58}, "sites": [["Hf", "4i", 0.0076, 0, 0.2563], ["Hf", "4i", 0.3351, 0, 0.4245], ["Hf", "4i", 0.3453, 0, 0.9129], ["C", "2a", 0, 0, 0], ["C", "2c", 0, 0, 0.5], ["C", "4i", 0.3355, 0, 0.6691], ["O", "4i", 0.3287, 0, 0.1554]], "relaxed_in": "r²SCAN", "starting_structure": "a calculated one from the Alexandria database"}, "values": {"mean_charges_e": {"Hf": 1.99, "C": -2.24, "O": -1.51}, "mean_basin_volumes_Å3": {"Hf": 11.5, "C": 13.7, "O": 12.0}}, "ground_state": {"method": "r²SCAN", "program": "our DFT code", "energy_above_hull_meV_per_atom": 46, "magnetic_order": "none"}, "run_times": {"this_property": ["Our DFT code, r²SCAN single point with Bader charges (12 atoms, 600 k-points): 17 s on 16 vCPUs (AMD EPYC)."]}}